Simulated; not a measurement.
{"formula": "MnCl4", "space_group": "P2/c", "property": "effective masses", "method": {"name": "r²SCAN+U+rVV10 without spin–orbit coupling or phonons, as the bare bands' conductivity masses, averaged over each edge's carriers at 300 K", "program": "The DFT code and BoltzTraP2 26.3.1"}, "notes": ["A carrier's mass is the harmonic mean over directions.", "The distance to the next band is the least at one k-point, among the states within 0.1 eV of the edge.", "A density-of-states mass is that of one band with both spins which would hold as many carriers.", "The moments are held in their order, which a real crystal may have lost at 300 K. Another order, even of nearly the same energy, can halve or double a heavy mass.", "These masses can depend strongly on the U, and with the same U two codes differed by a quarter in one of our tests. Real carriers in such a crystal may hop as small polarons, which are left out.", "Coordinates of k are in the reciprocal axes of the conventional cell.", "The remaining notes are on the crystal's structure and ground state.", "In our tests on five chlorides and bromides, the gap in r²SCAN with a U was up to 1.5 eV too narrow.", "r²SCAN+U+rVV10 can choose the wrong magnetic order, or give one to a crystal that really has none."], "caution": "Some of these results are doubtful; see the notes after them.", "values": {"electron_mass_mₑ": 3.8, "electron_masses_by_direction_mₑ": {"along [10−1]": 2.0, "along [101]": 5.2, "along b": 11}, "electron_density_of_states_mass_mₑ": 4.0, "effective_density_of_conduction_states_at_300_K_per_cm3": 2e+20, "conduction_bottom_at": "zone-boundary point k = (0.5, 0, 0)", "distance_to_the_next_conduction_band_of_its_spin_eV": 0.0, "distance_to_the_conduction_bottom_of_the_other_spin_eV": 1.82, "hole_mass_mₑ": 3.1, "hole_masses_by_direction_mₑ": {"at 2° from [101]": 2.2, "along b": 2.6, "along [10−1]": 8.2}, "hole_density_of_states_mass_mₑ": 3.4, "effective_density_of_valence_states_at_300_K_per_cm3": 1.6e+20, "valence_top_at": "Γ", "distance_to_the_next_valence_band_of_its_spin_eV": 0.0, "distance_to_the_valence_top_of_the_other_spin_eV": 0.0}, "structure": {"cell": {"a": 5.944, "b": 6.913, "c": 5.868, "beta": 108.48}, "sites": [["Mn", "2e", 0, 0.1388, 0.25], ["Cl", "4g", 0.226, 0.115, 0.9975], ["Cl", "4g", 0.244, 0.354, 0.4665]], "relaxed_in": "r²SCAN+U+rVV10 (U = 1.7 eV on Mn)", "starting_structure": "a calculated one, made by putting other elements into a structure from the Materials Project or the Crystallography Open Database and relaxing it with the learned potential PET-OMat"}, "ground_state": {"method": "r²SCAN+U+rVV10", "program": "dft", "energy_above_hull_meV_per_atom": 67, "magnetic_order": "ferromagnetic"}, "notes_on_the_results": {"notes": ["The gap of these bands, 0.71 eV, is well under HSE06's, 1.61, but HSE06 can overstate the gaps of such compounds, so either may be the nearer."], "on_the_method": {"known_error": "We have no test on magnets or on bands as narrow as its electrons' and holes', whose masses depend strongly on the functional and the U, and whose real carriers often hop as small polarons."}}, "run_times": {"this_property": ["r²SCAN+U+rVV10 single point with band energies, 5 runs (10 atoms, 224 k-points, spin-polarised): from 13 s (bands at 267 k-points) to 27 s (bands at 320 k-points) on 16 vCPUs, summing to 96 s.", "BoltzTraP2, band interpolation and Boltzmann transport (10 atoms, 13 bands, 591 irreducible k-points): 8 s on 4 vCPUs (Intel Xeon).", "Together these used 26 vCPU-minutes."]}}